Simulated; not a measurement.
{"formula": "K2Pu3O8(TeO3)2", "space_group": "P-1", "property": "band gap", "method": {"name": "HSE06, without phonons or spin–orbit coupling", "program": "dft", "known_error": "We have no test on such magnets, and in our tests on four magnetic dioxides of actinides HSE06 missed the measured gap by 0.3 eV on average."}, "notes": ["The least direct gap is taken within one spin.", "Spin–orbit coupling, which is left out, splits a partly filled f shell, and may change this gap markedly.", "Coordinates of k are in the reciprocal axes of the conventional cell.", "The remaining notes are on the crystal's structure and ground state.", "A partly filled 5f shell has several states in r²SCAN, and a calculation can end in one that is up to 0.1 eV per atom above the lowest, with another gap and another ranking of the magnetic orders.", "r²SCAN puts the filled 5f levels of plutonium too high and the empty ones too low, so the real gap may be much wider than r²SCAN's, as it was by 1.5 to 2 eV in our tests of three dioxides.", "r²SCAN can choose the wrong magnetic order, or give one to a crystal that really has none."], "caution": "The crystal's structure or ground state is in some doubt; see the notes after the results.", "structure": {"cell": {"a": 6.962, "b": 6.787, "c": 8.06, "alpha": 102.81, "beta": 100.9, "gamma": 100.39}, "sites": [["K", "2i", 0.2917, 0.6013, 0.1679], ["Pu", "1a", 0, 0, 0], ["Pu", "2i", 0.3991, 0.8319, 0.7696], ["Te", "2i", 0.1537, 0.3135, 0.4745], ["O", "2i", 0.0343, 0.2243, 0.9169], ["O", "2i", 0.038, 0.7875, 0.7417], ["O", "2i", 0.1954, 0.599, 0.4892], ["O", "2i", 0.3172, 0.994, 0.0252], ["O", "2i", 0.3595, 0.2692, 0.363], ["O", "2i", 0.3996, 0.0514, 0.6842], ["O", "2i", 0.3917, 0.606, 0.8493]], "relaxed_in": "r²SCAN", "starting_structure": "a guess, made by putting other elements into another crystal's structure, and relaxing or resizing it with learned potentials"}, "values": {"band_gap_eV": 2.69, "gap_type": "indirect, but nearly direct", "valence_top_at": "Γ", "conduction_bottom_at": "zone-boundary point k = (0.5, 0, −0.5)", "least_direct_gap_eV": 2.71, "least_direct_gap_at": "Γ", "band_gap_with_spin_orbit_eV": null}, "ground_state": {"method": "r²SCAN", "program": "dft", "energy_above_hull_meV_per_atom": 20, "band_gap_eV": 1.05, "band_gap_with_spin_orbit_eV": 0.95, "magnetic_order": "ferromagnetic", "kind_of_order_is_decided_in_this_method": false}, "notes_on_the_results": {"notes": ["Both edges belong to the majority spin.", "HSE06 with spin–orbit coupling isn't set up here for magnets. The change that the coupling makes in r²SCAN would leave a gap of 2.59 eV, but what it does to this partly filled shell there needn't hold in HSE06.", "The remaining notes are on the crystal's structure and ground state.", "The ground state's moments on plutonium are the spins alone, without the orbital moments that spin–orbit coupling brings. The real moments on plutonium, and their order, may be quite different, or they may vanish.", "The magnetic order is undecided, since the lowest states are too close to rank with confidence."]}, "run_times": {"this_property": ["HSE06 single point with band energies, 2 runs (21 atoms, 3×3×3 k-mesh, bands at 8 k-points, spin-polarised): 14 to 15 min each on 16 vCPUs (AMD EPYC).", "PBEsol+U single point, with its SCF unconverged (21 atoms, 8 k-points, spin-polarised): 3.1 min on 4 vCPUs (Intel Xeon).", "PBEsol+U single point, 2 runs (21 atoms, 8 k-points, spin-polarised): 34 s to 2.6 min each on 4 vCPUs.", "PBEsol+U search for the lowest filling of the orbitals (21 atoms, 8 k-points, spin-polarised, light settings): 4.1 min on 4 vCPUs (AMD EPYC).", "Together these used 8.3 vCPU-hours."]}}